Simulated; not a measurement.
{"material": "amorphous Ge₃₆P₁₁Se₅₃", "family": "selector and phase-change alloys", "design": {"base": "Se", "second": "P", "second_percent": 11, "third": "Ge", "third_percent": 36, "fourth": null, "fourth_percent": 0}, "nominal_atomic_percent": {"Ge": 36.0, "P": 11.0, "Se": 53.0}, "method": "One cell of this glass, which learned potentials quenched from the melt and DFT then relaxed. One cell's values scatter about the glass's. The melts were cooled under a load, which was chosen to bring six trial glasses near their measured densities. So fast a quench leaves more disorder than a real glass has, and the composition may really crystallise or unmix. VASP then calculated the cells in r²SCAN+rVV10 at one k-point, without spin. A cell counts as relaxed if no force is over 0.15 eV/Å. A learned potential proposes how the ions follow a strain or a field, and directions in which it slides are pinned. That can leave one cell's modulus a fifth too high. The moduli are Voigt's averages, an upper bound. Neighbours are counted within 0.4 Å of the sum of their covalent radii but not across four-membered rings, and their means are over the atoms. The mean bond length averages each kind of bond's median. The formation energy is from the elements' crystals and molecules, whose runs had their own cutoff and k-meshes, with no correction. The electrons' responses are plain r²SCAN's. The spectrum is of independent electrons on a finer mesh, with the empty bands raised by HSE06's shift. Tauc's line is fitted where α is 100,000 to 400,000 per cm. The index is at 1550 nm, from that spectrum alone. The index leaves out the defects' absorption, below the Tauc gap or under 0.25 eV in r²SCAN. A nearly gapless cell's index can be a fifth from the others'.", "check_against_measurements": {"summary": "Against measurements on chalcogenide films and glasses, this method's mean error, and its root-mean-square error in a change, were: density 3% low and 4% (32 cases, and 1 with no value); Young's modulus 14% low and 20% (32 cases); index 7% high and 11% (18 cases); dielectric constant κ 4% high and 24% (8 cases, and 2 with no value); Tauc gap 22% low and 29% (27 cases). Over amorphous materials of all sorts, they were 1% high and 2% for 50 bond lengths, and 1% high and 13% for 53 coordination numbers. Between like materials the Tauc gap did no better than predicting no change. There were too few cases to judge dielectric constant κ. No formation energy or thermal conductivity was compared.", "properties": {"density": {"bar": "met", "least_change_taken_as_resolved": "10%"}, "Young's modulus": {"bar": "missed, with an error in a change of 20%, against a bar of 13% and 44% for predicting no change", "least_change_taken_as_resolved": "22%"}, "refractive index": {"bar": "missed, with an error in a change of 11%, against a bar of 3.5% and 22% for predicting no change", "least_change_taken_as_resolved": "13%"}, "mean bond length": {"bar": "missed, with an error in a change of 2.7% among films, against a bar of 2% and 22% for predicting no change", "least_change_taken_as_resolved": "4%"}, "mean coordination number": {"bar": "missed, with an error in a change of 13% (15% among films), against a bar of 10% and 69% for predicting no change", "least_change_taken_as_resolved": "17%"}}, "failed": {"Tauc gap, between like materials": "an error in a change of 29%, against a bar of 9% and 24% for predicting no change"}}, "atoms_in_the_cell": {"Ge": 35, "P": 10, "Se": 52}, "density_g_per_cm3": 4.251, "youngs_modulus_gpa": 20.995, "mean_coordination": 2.825, "mean_bond_length_angstrom": 2.409, "formation_energy_ev_per_atom": -0.126, "bulk_modulus_gpa": 17.076, "shear_modulus_gpa": 8.106, "failures": [], "structure_from_the_learned_potential": {"cubic_cell_side_angstrom": 13.886, "positions_angstrom": {"Ge": [[4.624, 1.293, 6.665], [13.655, 0.199, 3.441], [4.946, 9.696, 4.618], [9.921, 2.369, 7.557], [1.212, 6.391, 6.194], [11.311, 0.135, 9.601], [10.874, 12.158, 12.115], [0.371, 7.12, 12.39], [10.6, 11.301, 3.003], [13.57, 3.246, 12.333], [4.249, 12.374, 2.638], [4.379, 0.481, 13.35], [12.828, 11.339, 1.709], [10.445, 4.885, 11.764], [2.822, 10.763, 13.222], [7.295, 12.318, 12.711], [6.519, 3.492, 8.44], [11.833, 8.306, 7.248], [2.138, 8.536, 9.636], [4.704, 6.889, 5.842], [12.404, 5.681, 4.085], [8.29, 8.799, 6.177], [9.215, 8.566, 12.946], [7.447, 7.007, 0.034], [11.165, 13.138, 6.232], [13.691, 1.357, 6.96], [2.123, 5.004, 10.417], [8.803, 9.807, 9.797], [5.059, 9.771, 13.663], [5.412, 4.506, 6.378], [7.597, 11.314, 2.582], [9.926, 5.777, 6.735], [13.864, 10.549, 11.784], [2.566, 13.368, 4.352], [12.721, 5.345, 1.1]], "P": [[6.444, 3.624, 4.379], [4.914, 4.105, 13.314], [5.922, 3.237, 1.173], [8.002, 4.794, 12.874], [7.712, 10.2, 11.811], [3.3, 2.622, 13.043], [6.138, 11.668, 0.774], [6.512, 3.484, 11.873], [8.135, 3.825, 0.987], [2.97, 2.73, 10.835]], "Se": [[12.087, 2.513, 8.546], [7.449, 10.338, 7.988], [6.347, 7.78, 4.303], [11.333, 2.741, 12.783], [13.616, 8.415, 10.315], [4.742, 4.148, 2.838], [6.249, 1.438, 4.867], [5.239, 7.667, 0.821], [13.62, 4.999, 10.691], [9.181, 7.61, 10.63], [11.979, 1.152, 4.948], [7.924, 6.708, 7.492], [8.756, 3.475, 9.275], [4.153, 9.057, 6.788], [5.666, 4.848, 10.242], [1.619, 1.62, 3.663], [9.163, 0.141, 7.142], [9.155, 13.735, 12.602], [5.877, 1.214, 8.666], [2.666, 12.942, 0.533], [9.051, 13.141, 2.637], [3.357, 10.056, 2.929], [0.778, 4.138, 0.356], [3.369, 3.278, 6.592], [9.006, 9.456, 2.563], [13.616, 7.015, 2.554], [1.019, 1.613, 11.132], [5.459, 13.299, 11.535], [9.664, 3.683, 5.622], [6.013, 0.985, 1.182], [10.736, 7.218, 4.951], [2.506, 6.126, 8.282], [11.506, 4.023, 2.658], [2.935, 6.914, 11.598], [2.393, 11.18, 10.97], [12.643, 13.816, 1.375], [5.655, 9.502, 11.345], [12.914, 12.957, 7.862], [11.416, 6.532, 13.404], [10.738, 11.001, 5.433], [2.843, 6.406, 4.43], [0.506, 12.085, 4.46], [11.404, 10.5, 13.654], [0.256, 8.511, 6.366], [1.029, 9.433, 0.039], [13.754, 4.522, 5.639], [8.209, 5.812, 2.036], [12.749, 13.465, 11.617], [3.213, 13.319, 6.697], [6.381, 11.592, 4.659], [10.805, 11.091, 9.952], [11.669, 6.045, 8.251]]}}, "structure_relaxed_by_dft": {"cubic_cell_side_angstrom": 13.956, "positions_angstrom": {"Ge": [[4.523, 1.428, 6.718], [13.674, 0.167, 3.378], [5.048, 9.894, 4.722], [9.929, 2.314, 7.544], [1.099, 6.84, 5.879], [11.232, 13.951, 9.557], [10.946, 12.088, 12.105], [0.537, 6.896, 12.127], [10.727, 11.26, 2.902], [13.688, 3.285, 12.424], [4.375, 12.636, 2.783], [4.575, 0.502, 13.742], [13.025, 11.289, 1.643], [10.456, 4.732, 11.781], [2.881, 10.888, 13.358], [7.339, 12.365, 12.791], [6.448, 3.532, 8.553], [11.742, 8.416, 7.118], [2.526, 8.369, 9.662], [4.339, 7.086, 6.144], [12.34, 5.833, 3.992], [8.189, 8.707, 6.27], [9.267, 8.551, 13.03], [7.406, 7.049, 0.025], [11.15, 13.137, 6.167], [13.667, 1.288, 6.876], [2.578, 4.594, 10.225], [8.731, 9.724, 9.848], [5.079, 9.881, 13.861], [5.388, 4.703, 6.533], [7.691, 11.367, 2.592], [9.975, 5.731, 6.769], [0.142, 10.472, 11.707], [2.537, 13.487, 4.357], [12.733, 5.515, 0.978]], "P": [[6.482, 3.721, 4.591], [5.038, 4.064, 13.564], [6.096, 3.313, 1.349], [8.095, 4.75, 13.051], [7.733, 10.235, 11.891], [3.44, 2.577, 13.62], [6.215, 11.764, 0.817], [6.6, 3.427, 12.075], [8.28, 3.938, 1.168], [3.05, 2.497, 11.475]], "Se": [[12.091, 2.436, 8.537], [7.175, 10.063, 8.147], [6.315, 7.867, 4.628], [11.438, 2.739, 12.93], [0.068, 8.406, 10.082], [4.812, 4.131, 2.996], [6.262, 1.525, 5.032], [5.319, 7.856, 1.076], [13.941, 4.827, 10.61], [9.195, 7.558, 10.71], [11.934, 1.076, 4.855], [7.879, 6.516, 7.484], [8.74, 3.408, 9.255], [4.027, 9.435, 6.824], [5.838, 4.888, 10.475], [1.512, 1.657, 3.645], [9.152, 0.102, 7.073], [9.254, 13.717, 12.586], [5.659, 1.302, 8.792], [2.779, 13.035, 0.73], [9.22, 13.146, 2.499], [3.484, 10.318, 3.023], [0.773, 4.364, 0.346], [3.312, 3.437, 6.56], [9.045, 9.46, 2.517], [13.412, 7.288, 2.445], [1.081, 1.441, 11.703], [5.497, 13.504, 11.759], [9.776, 3.654, 5.61], [6.418, 1.085, 1.308], [10.573, 7.229, 4.941], [2.356, 6.416, 7.856], [11.552, 4.136, 2.532], [3.053, 6.68, 11.592], [2.48, 11.39, 11.119], [12.698, 13.759, 1.296], [5.696, 9.445, 11.546], [12.88, 12.94, 7.81], [11.48, 6.53, 13.204], [10.624, 11.032, 5.374], [2.869, 6.773, 4.279], [0.48, 12.151, 4.435], [11.469, 10.485, 13.709], [13.881, 8.84, 5.891], [1.127, 9.455, 13.917], [13.838, 4.825, 5.488], [8.279, 5.993, 2.081], [12.751, 13.437, 11.489], [3.137, 13.49, 6.727], [6.635, 11.665, 4.77], [10.78, 10.997, 9.923], [11.735, 6.133, 8.233]]}}, "run_times": ["melt and quench on a learned NEP in LAMMPS, and an anneal on PET-MAD-S 1.6, 6 runs (96 to 103 atoms): 901 to 1,675 s each on 4 vCPUs (AMD EPYC, Intel Xeon).", "r²SCAN+rVV10 relaxation in VASP, 6 runs (96 to 103 atoms): 816 to 1,616 s each on 16 vCPUs (AMD EPYC).", "r²SCAN response to a field in VASP, 4 runs (96 to 103 atoms): 1,858 to 2,542 s each on 16 vCPUs (AMD EPYC).", "r²SCAN+rVV10 force constants in VASP, 4 runs (96 to 103 atoms): 460 to 712 s each on 16 vCPUs (AMD EPYC, Intel Xeon).", "r²SCAN+rVV10 elastic constants in VASP, 6 runs (96 to 103 atoms): 771 to 1,287 s each on 16 vCPUs (AMD EPYC, Intel Xeon).", "HSE06 levels in VASP, 4 runs (96 to 103 atoms): 156 to 325 s each on 16 vCPUs (AMD EPYC, Intel Xeon).", "r²SCAN optical spectrum in VASP, 4 runs (96 to 103 atoms): 366 to 934 s each on 16 vCPUs (AMD EPYC, Intel Xeon)."]}